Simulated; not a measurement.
{"formula": "Na3MoO3F3", "space_group": "R3", "property": "infrared spectrum", "method": {"name": "r²SCAN, from the harmonic vibrations at Γ and the Born charges", "program": "dft", "known_error": "In our tests of r²SCAN on 200 measured infrared and Raman lines of 41 crystals, half of the frequencies were within 1.6% and nine in ten within 7%, soft ones worst, but no intensity was compared with a measurement."}, "notes": ["By symmetry, the optical modes are 9A + 9E, seen in both Raman and infrared spectra.", "Only a few kinds of bond are examined in naming a mode's motion, so it may also stretch others.", "The lines are at their harmonic, transverse frequencies. Stability away from Γ wasn't calculated. Intensities are areas, averaged over directions and for a mole of the formula as it's written. A relative one has the largest as 100. Brackets give the direction of the field that is absorbed. Only the main shares of the kinetic energy are given.", "The remaining notes are on the crystal's structure and ground state.", "In a wide-gap oxide of Ti, V, Nb, Ta, Mo or W, the gap in r²SCAN is typically 0 to 15% below the measured edge of absorption, by our tests."], "structure": {"cell": {"a": 5.591, "c": 14.544}, "sites": [["Na", "3a", 0, 0, 0], ["Na", "3a", 0, 0, 0.2187], ["Na", "3a", 0, 0, 0.502], ["Mo", "3a", 0, 0, 0.7279], ["O", "9b", 0.029, 0.4064, 0.4448], ["F", "9b", 0.0796, 0.6916, 0.291]], "relaxed_in": "r²SCAN", "starting_structure": "a measured one from the Crystallography Open Database"}, "values": {"infrared_active_lines": 18, "strongest_line_cm-1": 835, "its_intensity_km_per_mol": 1654, "total_intensity_km_per_mol": 3380, "highest_polar_longitudinal_frequency_cm-1": 937, "lines": [{"frequency_cm-1": 130, "symmetry": "A (∥ c)", "relative_intensity": 4, "raman_active": true, "kinetic_energy": "Na 62%, F 26%"}, {"frequency_cm-1": 135, "symmetry": "E (⊥ c)", "relative_intensity": 3, "raman_active": true, "kinetic_energy": "O 49%, F 38%"}, {"frequency_cm-1": 185, "symmetry": "A (∥ c)", "relative_intensity": 0, "raman_active": true, "kinetic_energy": "Na 49%, O 33%, F 18%"}, {"frequency_cm-1": 190, "symmetry": "A (∥ c)", "relative_intensity": 0, "raman_active": true, "kinetic_energy": "Na 81%, F 17%"}, {"frequency_cm-1": 197, "symmetry": "E (⊥ c)", "relative_intensity": 0, "raman_active": true, "kinetic_energy": "Na 75%"}, {"frequency_cm-1": 210, "symmetry": "E (⊥ c)", "relative_intensity": 2, "raman_active": true, "kinetic_energy": "Na 81%"}, {"frequency_cm-1": 227, "symmetry": "E (⊥ c)", "relative_intensity": 18, "raman_active": true, "kinetic_energy": "Na 53%, F 33%"}, {"frequency_cm-1": 234, "symmetry": "A (∥ c)", "relative_intensity": 8, "raman_active": true, "kinetic_energy": "Na 64%, F 23%"}, {"frequency_cm-1": 239, "symmetry": "E (⊥ c)", "relative_intensity": 5, "raman_active": true, "kinetic_energy": "Na 44%, O 23%, F 21%"}, {"frequency_cm-1": 247, "symmetry": "A (∥ c)", "relative_intensity": 0, "raman_active": true, "kinetic_energy": "O 60%, F 24%, Na 16%", "motion": "turns MoO₃ groups"}, {"frequency_cm-1": 301, "symmetry": "E (⊥ c)", "relative_intensity": 21, "raman_active": true, "kinetic_energy": "F 72%"}, {"frequency_cm-1": 332, "symmetry": "A (∥ c)", "relative_intensity": 3, "raman_active": true, "kinetic_energy": "F 82%"}, {"frequency_cm-1": 374, "symmetry": "E (⊥ c)", "relative_intensity": 7, "raman_active": true, "kinetic_energy": "F 56%, O 40%"}, {"frequency_cm-1": 383, "symmetry": "A (∥ c)", "relative_intensity": 0, "raman_active": true, "kinetic_energy": "O 78%", "motion": "bends MoO₃ groups"}, {"frequency_cm-1": 396, "symmetry": "E (⊥ c)", "relative_intensity": 0, "raman_active": true, "kinetic_energy": "O 59%, F 37%"}, {"frequency_cm-1": 442, "symmetry": "A (∥ c)", "relative_intensity": 21, "raman_active": true, "kinetic_energy": "F 74%, Mo 24%", "motion": "stretches Mo–F"}, {"frequency_cm-1": 835, "symmetry": "E (⊥ c)", "relative_intensity": 100, "raman_active": true, "kinetic_energy": "O 82%, Mo 18%", "motion": "stretches Mo–O antisymmetrically"}, {"frequency_cm-1": 919, "symmetry": "A (∥ c)", "relative_intensity": 10, "raman_active": true, "kinetic_energy": "O 94%", "motion": "stretches Mo–O symmetrically"}]}, "ground_state": {"method": "r²SCAN", "program": "dft", "energy_above_hull_meV_per_atom": 0, "magnetic_order": "none"}, "notes_on_the_results": {"notes": ["The Born charges, as means over directions and each element's atoms, are 1.13 for Na, 4.23 for Mo, −1.43 for O and −1.11 for F. A line's dipole needn't follow from the mean Born charges, since their principal values run from −2.79 to −0.74 for O and from −1.83 to −0.69 for F."]}, "run_times": {"this_property": ["r²SCAN DFPT Γ-point phonons, permittivity and Born charges with their ground state (10 atoms, 4×4×4 k-mesh, further k-points of its own for the field's response): 13 s on 16 vCPUs (AMD EPYC)."]}}